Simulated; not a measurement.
{"formula": "Li3P7", "space_group": "P2_12_12_1", "property": "orbital make-up of the electronic states", "method": {"name": "r²SCAN, with Löwdin's projections of the states", "program": "our DFT code", "known_error": "In our tests on 61 crystals, our DFT code and VASP agreed within 0.05 eV on a centre and 1 point on a share nine times in ten, but another choice of orbitals often changes a share by 10 to 60% of itself, and typically moves a centre by 0.1 eV, or by 0.3 for an early metal's d and 0.7 for a metal's p."}, "notes": ["Our DFT code projects the states on free atoms' orbitals, made orthogonal by Löwdin's method, and our own script averages over energy, so counts and shares are approximate.", "A shell's centre is the mean energy of the middle 80% of its filled states, over all its element's atoms, and its marks are the means around their 10% and 90% points. Its count includes its share of the bonds, so a formally empty shell has one too.", "Energies are from the valence-band top, and states are counted down to −17 eV. A shell may have gaps between its marks, so its centre is a mean and needn't be a level. Weight in a distant band can pull a mark far out, and the centre too.", "The shares of the highest filled and the lowest empty state are means over any states that are degenerate with them. Those within 0.3 eV can differ, since a flatter band nearby can outweigh that state.", "The rest of the states lies in shells that aren't named, such as most elements' outer s, or in no orbital, as between the atoms. Most metals' empty p shells aren't projected on, so their neighbours' counts and shares take in part of that weight.", "The remaining notes are on the crystal's structure and ground state.", "The gap in r²SCAN is typically 20 to 30% too narrow, by our tests."], "structure": {"cell": {"a": 7.625, "b": 9.831, "c": 10.536}, "sites": [["Li", "4a", 0.0703, 0.0255, 0.0147], ["Li", "4a", 0.0977, 0.801, 0.8093], ["Li", "4a", 0.1508, 0.6929, 0.3161], ["P", "4a", 0.0334, 0.9298, 0.2343], ["P", "4a", 0.0339, 0.9436, 0.566], ["P", "4a", 0.0945, 0.6334, 0.0048], ["P", "4a", 0.1265, 0.2816, 0.0046], ["P", "4a", 0.1366, 0.0483, 0.3882], ["P", "4a", 0.1841, 0.4287, 0.6178], ["P", "4a", 0.218, 0.3747, 0.1805]], "relaxed_in": "r²SCAN", "starting_structure": "a calculated one from the Materials Project"}, "values": {"filled_shells": {"P 3p": {"electrons_per_atom": 3.6, "centre_eV": -3.33, "lower_mark_eV": -9.2, "upper_mark_eV": -0.8}}, "shares_within_0.3_eV_of_the_valence_band_top_percent": {"P 3p": 95, "the rest": 5}, "shares_within_0.3_eV_of_the_conduction_band_bottom_percent": {"P 3p": 66, "the rest": 34}, "shares_of_the_highest_filled_state_percent": {"P 3p": 96, "the rest": 4}, "shares_of_the_lowest_empty_state_percent": {"P 3p": 66, "the rest": 34}}, "ground_state": {"method": "r²SCAN", "program": "our DFT code", "energy_above_hull_meV_per_atom": 3, "magnetic_order": "none"}, "run_times": {"this_property": ["Our DFT code, r²SCAN single point with density of states (40 atoms, 36 k-points, 288-point k-mesh for the density of states): 1.9 min on 16 vCPUs (AMD EPYC)."]}}